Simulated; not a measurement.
{"formula": "HfTiAsP", "space_group": "P-6m2", "property": "optical response and colour of a metal", "method": {"name": "r²SCAN", "program": "dft", "known_error": "In our tests on 21 metals, its reflectance near 633 nm missed the measured one by 4 percentage points in the median, but by 19 to 28 in copper, TiN and AuAl₂, and in an earlier test by 38 in VN."}, "notes": ["The spectrum is that of independent particles, without local fields or spin–orbit coupling. The free electrons' damping isn't calculated, but taken as 0.1 eV. The transitions between bands are smeared by 0.1 eV, and their lifetimes, which would smooth peaks and dips, are left out.", "A reflectance is a flat surface's at normal incidence, and the colour is that of its mirror reflection in daylight. They and ε are means over polarisations. The film is free-standing and has that mean ε, and the sunlight is AM1.5G. The sphere is far smaller than the wavelength, and a value for a range is a mean over photon energy. The dip is the lowest clear local minimum from 390 to 750 nm, and its place is only rough.", "The lowest plasmon is taken as the first energy at which ε₁ rises through zero with an ε₂ under 2, or under 5 if that zero is sharp. The strongest peak of energy loss can lie far higher. Over 8 eV ε₁ often grazes zero, so the plasmon can be many eV wide, and another zero could have counted. Its energy hasn't been tested against measurement."], "values": {"unscreened_plasma_energy_of_free_electrons_eV": 2.58, "least_unscreened_plasma_energy_over_polarisations_eV": 1.94, "polarisation_of_plasmon_and_onset": "across c", "lowest_plasmon_eV": 19.7, "interband_onset_eV": null, "reflectance_percent": {"450 nm": 45, "550 nm": 49, "633 nm": 48, "650 nm": 47}, "permittivity_at_633_nm": {"ε1": 5.5, "ε2": 19}, "dip_in_reflectance": {"wavelength_nm": 410, "reflectance_percent": 42}, "interband_ε2": {"0.5 eV": 51, "0.75 eV": 43, "1 eV": 36, "1.25 eV": 29, "1.5 eV": 21, "2 eV": 20, "3 eV": 12, "5 eV": 8.9}, "colour_CIELAB": {"L*": 75, "a*": -1, "b*": 4, "C*": 4}, "sunlight_absorbed_by_an_opaque_piece_percent": 47, "daylight_through_a_10_nm_film_percent": 25, "width_of_hyperbolic_range_eV": 0.0, "absorption_of_a_small_sphere_in_water_um2_per_um3": {"400 to 700 nm": 14, "700 to 1350 nm": 5.8}, "mean_interband_ε2_from_800_to_2500_nm": 35}, "structure": {"cell": {"a": 3.642, "c": 12.187}, "sites": [["Hf", "2g", 0, 0, 0.3565], ["Ti", "2h", "1/3", "2/3", 0.1333], ["As", "1a", 0, 0, 0], ["As", "1d", "1/3", "2/3", 0.5], ["P", "2i", "2/3", "1/3", 0.2374]], "relaxed_in": "r²SCAN", "starting_structure": "a calculated one from the Open Quantum Materials Database"}, "ground_state": {"method": "r²SCAN", "program": "dft", "energy_above_hull_meV_per_atom": 6, "magnetic_order": "none"}, "notes_on_the_results": {"notes": ["The free electrons' plasma energy is 2.58 eV (2.8 across c and 1.9 along c). The plasmon is given for light polarised across c, where the crystal conducts best. That polarisation's ε₁ first rises through zero at 0.60 eV, but with an ε₂ of 53 that is too damped to count as a plasmon. The lowest zero that is sharp, or has little loss, is the plasmon at 19.70 eV.", "Up to 8 eV, the mean ε₂ of the transitions between bands has a local peak of 15 at 3.4 eV. For light polarised across c, the ε₂ of the transitions between bands is already over 1 at 0.3 eV, the lowest energy that is looked at, so no onset is given. A clear window, in which it stays under 1 just above the plasmon, is looked for only where the plasmon lies under 5 eV.", "At 633 nm, by axis, ε is 4.2 + 13i across c and 8.0 + 31i along c. Depending on the polarisation, it reflects 43% across c and 57% along c, a contrast of 15 points by the unrounded values.", "The absorption of a small sphere of it in water has no strong, clear peak between 0.5 and 5 eV, but rises to 57 μm² per μm³ by 5 eV. The sphere's plasmon needs ε₁ near −3.5 and a small ε₂.", "From 2.11 eV to 3.11 eV, ε₁ is negative for one polarisation and positive for another, and that is the widest of several such stretches. But to count as hyperbolic it has to be larger in size than ε₂ in both, and no such range is 0.05 eV wide. Within that stretch it comes nearest at 2.64 eV, where ε is 6.0 + 12i across c and −4.9 + 16i along c."]}, "run_times": {"this_property": ["r²SCAN single point with independent-particle optics (8 atoms, 576 k-points, 122 bands, k·p interpolation between the k-points): 92 s on 4 vCPUs (AMD EPYC)."]}}